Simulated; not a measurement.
{"formula": "Tl3AgI5", "space_group": "P-62c", "property": "relaxed structure and formation energy", "method": {"name": "r²SCAN+rVV10", "program": "our DFT code"}, "notes": ["A learned potential took the relaxation's first steps, and DFT finished it. No distortion of lower symmetry was looked for, except any that an order of spins or orbitals brings, so the crystal may be unstable against one.", "The values with spin–orbit coupling rest on a further run, with no atom moved. All the others leave it out. In our tests on six compounds, our DFT code and VASP differed by 0.01 eV per atom on average in the coupling's effect on the formation energy.", "The hull is built from a list of measured and predicted phases of these elements, in the same method. Most of those were relaxed by a learned potential and then loosely by DFT, which in a few left the potential's cell as it was.", "In our tests the cohesive energies of 22 transition metals missed by 0.4 eV per atom on average, and a compound carries its elements' errors in proportion.", "Without spin–orbit coupling, which lowers free atoms of Tl, Pb, Bi and Po, the cohesive energy is too high.", "A label such as Tl1 counts that element's sites, in the structure's order.", "The formation energy is relative to hcp Tl, fcc Ag and solid I₂.", "Our list of phases has no other structure of this formula, so none was compared.", "r²SCAN+rVV10 puts Cu's and Ag's filled d levels too high, so such a compound's gap is typically 1 to 2 eV too narrow, and can close."], "structure": {"cell": {"a": 10.432, "c": 13.237}, "sites": [["Tl", "6g", 0.3725, 0, 0], ["Tl", "6h", 0.0268, 0.6369, 0.25], ["Ag", "4e", 0, 0, 0.1223], ["I", "4f", "1/3", "2/3", 0.1067], ["I", "4f", "1/3", "2/3", 0.6403], ["I", "6g", 0.7499, 0, 0], ["I", "6h", 0.2503, 0.0048, 0.25]], "relaxed_in": "r²SCAN+rVV10", "before_relaxation": {"source": "a calculated one from the Materials Project", "space_group": "P-62c", "cell": {"a": 10.809, "c": 13.513}, "sites": [["Tl", "6g", 0.3629, 0, 0], ["Tl", "6h", 0.0344, 0.6492, 0.25], ["Ag", "4e", 0, 0, 0.1198], ["I", "4f", "1/3", "2/3", 0.102], ["I", "4f", "1/3", "2/3", 0.6424], ["I", "6g", 0.755, 0, 0], ["I", "6h", 0.2437, 0.0063, 0.25]]}}, "values": {"formation_energy_eV_per_atom": -0.57, "energy_above_hull_meV_per_atom": 0, "cohesive_energy_eV_per_atom": 2.51, "band_gap_eV": 0.96, "gap_is_direct": false, "least_direct_gap_eV": 1.17, "density_g_per_cm3": 7.22, "volume_Å3_per_atom": 34.66, "magnetic_order": "none", "formation_energy_with_spin_orbit_eV_per_atom": -0.509, "band_gap_with_spin_orbit_eV": 0.91, "least_direct_gap_with_spin_orbit_eV": 1.1, "dimensions_of_bonding": 3, "is_polar": false, "nearest_neighbours_Å": {"I–I": 2.9, "Ag–I": 3.07, "Tl–I": 3.35}, "neighbours": {"Tl1 and Tl2": "9 I at 3.35 to 3.94 Å", "Ag": "6 I (3 at 3.07 and 3 at 3.09 Å) and 2 Ag at 3.24 and 3.38 Å [AgI₆ octahedron, angles 86 to 95°]", "I1": "1 I at 3.27 Å and 6 Tl (3 at 3.58 and 3 at 3.60 Å)", "I2": "2 I at 2.90 and 3.27 Å (180° apart) and 6 Tl (3 at 3.78 and 3 at 3.79 Å)", "I3 and I4": "2 Ag at 3.07 to 3.09 Å and 5 Tl at 3.35 to 3.94 Å"}, "lowest_mixture_of_other_formulas": [{"formula": "Tl2AgI3", "space_group": "R-3", "share_of_atoms": 0.667, "formation_energy_eV_per_atom": -0.59, "structure_is_from": "the Materials Project"}, {"formula": "TlI3", "space_group": "Pnma", "share_of_atoms": 0.222, "formation_energy_eV_per_atom": -0.383, "structure_is_from": "the Materials Project"}, {"formula": "TlI", "space_group": "Cmcm", "share_of_atoms": 0.111, "formation_energy_eV_per_atom": -0.724, "structure_is_from": "the Materials Project"}], "energy_above_that_mixture_meV_per_atom": -11}, "measured": ["Measured: volume 35.44 Å³/atom (diffraction)."], "notes_on_the_results": {"notes": ["Its formula gives only the ratio of its atoms. Judged by their distances, some form I2 groups.", "Through its 9 I, each Tl shares faces with 10 Tl and 2 Ag, and corners with 8 Tl and 4 Ag. Through its 6 I, Ag shares faces with 6 Tl and 2 Ag, and corners with 12 Tl.", "The relaxed crystal is itself among the listed phases, one from the Materials Project, and the Materials Project or the COD lists a sample in its space group.", "No lower state came from starting with parallel or opposed spins.", "The band gap is indirect, from Γ to L. The least direct gap lies at a point near k = (0.33, 0.08, 0.5). Here k is in the reciprocal axes of the conventional cell."], "on_the_method": {"known_error": "On compounds with a large volume per atom in our tests, it missed measured formation enthalpies by 0.06 eV per atom and volumes by 1.7% on average. Its competing phases and elements may have used any of our builds. Put on one zero, their energies agreed within 0.13 meV per atom in nine of ten, but about one magnetic run in fifty ended in another state."}}, "run_times": {"relaxation_and_ground_state": ["The learned potential PET-MAD, first guess at the structure, which DFT may not use (36 atoms): 13 s on 4 vCPUs (AMD EPYC).", "Our DFT code, r²SCAN+rVV10 single point, 2 runs (36 atoms, spin-polarised): 9 s (2×2×2 k-mesh, light settings) and 38 s (18 k-points) on 16 vCPUs.", "Our DFT code, r²SCAN+rVV10 single point, 2 runs (36 atoms, 2×2×2 k-mesh): 32 s (light settings) and 35 s on 4 vCPUs (Intel Xeon).", "Our DFT code, r²SCAN+rVV10 relaxation, 2 runs (36 atoms): 36 s (3×3×3 k-mesh, 7 steps) and 58 s (48 k-points, 2 steps) on 16 vCPUs.", "Our DFT code, r²SCAN+rVV10 single point with band energies, 4 runs (36 atoms, 18 k-points): from 21 s to 38 s (both of those: bands at 10 k-points) on 16 vCPUs, summing to 2.1 min.", "Our DFT code, r²SCAN+rVV10+SOC single point with band energies (36 atoms, 2×2×2 k-mesh, bands at 11 k-points): 82 s on 16 vCPUs (AMD EPYC).", "Together these used 98 vCPU-minutes."]}}